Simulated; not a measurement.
{"formula": "C10H15AuClOP", "space_group": "P-1", "property": "refractive index and optical absorption", "method": {"name": "r²SCAN+rVV10 by independent particles, moved to HSE06's gap, without excitons, local fields, phonons or spin–orbit coupling", "program": "dft", "known_error": "In our tests on three crystals of molecules or rare-gas atoms the refractive index was 6 to 9% too high, partly because their relaxed cells are denser than the measured ones."}, "notes": ["Local fields, which are strong in a molecule or a molecular ion, would lower the index most along its bonds, and can halve the birefringence, though they hardly changed a carbonate's. If p, d or f levels of Au form a band edge, spin–orbit coupling mixes them, which can brighten a weak or forbidden transition, though not one that parity forbids, and can shrink the spread between polarisations.", "The onsets rest on HSE06's gap, which is too narrow in such crystals, and leave out excitons, which lower a real edge and so take back much of that error, or reverse it. In our two tests, that gap lay 0.3 and 0.4 eV above the measured edge of absorption.", "Coordinates of k are in the reciprocal axes of the conventional cell.", "The remaining notes are on the crystal's structure and ground state.", "In a crystal of molecules, the gap in r²SCAN+rVV10 was typically 35 to 45% narrower than by G₀W₀ in our tests."], "caution": "Some of these results are doubtful; see the notes after them.", "structure": {"cell": {"a": 6.242, "b": 9.772, "c": 9.784, "alpha": 94.86, "beta": 91.6, "gamma": 105.41}, "sites": [["Au", "2i", 0.2142, 0.0369, 0.1288], ["H", "2i", 0.0422, 0.7677, 0.253], ["H", "2i", 0.0004, 0.4827, 0.2996], ["H", "2i", 0.0451, 0.3938, 0.049], ["H", "2i", 0.119, 0.7483, 0.4993], ["H", "2i", 0.206, 0.8195, 0.842], ["H", "2i", 0.2104, 0.4885, 0.4277], ["H", "2i", 0.2649, 0.6067, 0.2979], ["H", "2i", 0.2864, 0.3399, 0.0067], ["H", "2i", 0.2888, 0.1573, 0.8205], ["H", "2i", 0.3063, 0.5221, 0.0555], ["H", "2i", 0.3975, 0.4728, 0.7652], ["H", "2i", 0.4168, 0.6552, 0.8092], ["H", "2i", 0.4436, 0.5926, 0.6368], ["H", "2i", 0.4787, 0.1331, 0.4036], ["H", "2i", 0.4487, 0.8883, 0.3499], ["C", "2i", 0.0278, 0.2213, 0.5334], ["C", "2i", 0.0704, 0.2096, 0.6714], ["C", "2i", 0.1743, 0.1932, 0.4363], ["C", "2i", 0.1788, 0.4983, 0.319], ["C", "2i", 0.2224, 0.4127, 0.0749], ["C", "2i", 0.2572, 0.1688, 0.7131], ["C", "2i", 0.2674, 0.3941, 0.226], ["C", "2i", 0.364, 0.1545, 0.4788], ["C", "2i", 0.4048, 0.1424, 0.6169], ["C", "2i", 0.4829, 0.5814, 0.7441], ["P", "2i", 0.1219, 0.2092, 0.2572], ["O", "2i", 0.1378, 0.7994, 0.7473], ["Cl", "2i", 0.3175, 0.8342, 0.0383]], "relaxed_in": "r²SCAN+rVV10", "starting_structure": "a measured one from the Crystallography Open Database"}, "values": {"refractive_index_at_long_wavelengths": 1.81, "electronic_permittivity": 3.29, "refractive_index_at_589_nm": 1.86, "refractive_index_at_589_nm_by_polarisation": {"at 43° from b": 1.73, "at 34° from a": 1.89, "at 23° from c": 1.95}, "birefringence_at_long_wavelengths": 0.192, "birefringence_at_589_nm": 0.217, "abbe_number": 26, "onset_of_direct_absorption_at_1_per_μm_eV": 4.68, "onset_above_band_gap_eV": 0.07, "onset_of_direct_absorption_at_10_per_μm_eV": 4.71, "direct_absorption_at_589_nm_per_μm": 0, "efficiency_of_an_ideal_solar_cell_0.5_μm_thick_by_direct_absorption_percent": 0.0}, "ground_state": {"method": "r²SCAN+rVV10", "program": "dft", "energy_above_hull_meV_per_atom": 91, "magnetic_order": "none"}, "notes_on_the_results": {"notes": ["Every transition is moved up by 0.75 eV, which makes the least direct gap 4.68 eV, as in HSE06. The band gap in HSE06 is 4.62 eV, and without phonons nothing is absorbed between the two.", "The transition across r²SCAN+rVV10's least direct gap, at the zone-boundary point k = (0.5, −0.5, 0), is weak: its Kane energy 2|p|²/m is 0.50 eV, as a mean over polarisations. The first transition at that point whose mean Kane energy is 1 eV or more lies 0.28 eV higher. But absorption is strong just above that gap, so the transition across the least direct gap doesn't describe the edge.", "Some polarisation reaches 1 per μm at 4.68 eV, and at 4.95 eV all of them do, a spread of 0.27 eV. The first polarisation lies at 32° from c and the last at 33° from b, 83° apart.", "Up to 12 eV, the mean ε₂, smoothed by 0.1 eV, has peaks of 2.1 at 4.9 eV, 4.6 at 6.1 eV, 2.6 at 7.0 eV and 2.1 at 8.7 eV.", "Spin–orbit coupling, which is left out, narrows the least direct gap by 0.08 eV, and may move the onsets by as much.", "The remaining notes are on the crystal's structure and ground state.", "Its volume ends 6% smaller than in the measured structure from which it began. The calculation leaves out thermal and zero-point expansion."]}, "run_times": {"this_property": ["HSE06 single point with band energies (58 atoms, 12 k-points, bands at 7 k-points): 60 s on 16 vCPUs (Intel Xeon).", "r²SCAN+rVV10 single point with independent-particle optics (58 atoms, 36 k-points, 18-point k-mesh for the optics, 231 bands, k·p interpolation between the k-points): 83 s on 16 vCPUs (Intel Xeon).", "r²SCAN+rVV10 single point with independent-particle optics (58 atoms, 36 k-points, 1 k-point for the optics, 88 empty bands): 43 s on 16 vCPUs (Intel Xeon).", "Together these used 50 vCPU-minutes."]}}